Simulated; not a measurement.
{"formula": "Ba2HfSe2S2", "space_group": "I4/mmm", "property": "point defect", "of": {"defect": "Se vacancy"}, "method": {"name": "r²SCAN+rVV10 supercell at one k-point, searched from several starting structures in PBEsol, corrected for its size, and set against HSE06's band edges", "program": "VASP 6.6.1, with our DFT code for the band edges and the permittivity, and pydefect 0.10.1 for the correction", "known_error": "Seven anion vacancies' levels were 0.6 eV from measured ones on average; formation energies were 0.5 eV off for Schottky and Frenkel pairs, nearly all in halides, and a like calculation of neutral oxygen vacancies was 0.8 eV off."}, "notes": ["Charges from +2 to 0 were calculated, in a supercell of 56 atoms whose images lie 9.9 Å apart. There, at one mean-value k-point, away from Γ, VASP relaxed six defect structures with PBEsol, and then, with r²SCAN+rVV10, the best at each charge that the defect held. A relaxation stops, often at its first step in the second functional, once it is predicted to gain under 4 meV more in the first or 8 meV in the second, and that gain is counted. One that runs out of steps may have up to 50 meV left. The size correction (after Kumagai and Oba) uses a static permittivity of 17 to 30 by axis.", "The remaining notes are on the crystal's structure and ground state.", "With spin–orbit coupling a gap in r²SCAN+rVV10 is usually too narrow, so it needn't be nearer the real one than the gap without."], "caution": "Some of these results are doubtful; see the notes after them.", "values": {"stable_charges": null, "transition_levels": null, "formation_energy_with_fermi_level_at_valence_band_top_eV": null, "formation_energy_with_fermi_level_in_mid_gap_eV": null}, "structure": {"cell": {"a": 4.939, "c": 16.352}, "sites": [["Ba", "4e", 0, 0, 0.3611], ["Hf", "2a", 0, 0, 0], ["Se", "4e", 0, 0, 0.1644], ["S", "4c", 0, 0.5, 0]], "relaxed_in": "r²SCAN+rVV10", "starting_structure": "a calculated one from the Alexandria database"}, "ground_state": {"method": "r²SCAN+rVV10", "program": "our DFT code", "energy_above_hull_meV_per_atom": 0, "magnetic_order": "none"}, "notes_on_the_results": {"notes": ["The band edges are HSE06's, by our DFT code, 1.4 eV apart. Aligned by the mean electrostatic potential, HSE06's valence-band top lies 0.30 eV below r²SCAN+rVV10's, and its conduction-band bottom 0.11 eV above r²SCAN+rVV10's, whose gap is 0.99 eV with the supercell's settings. These values leave out spin–orbit coupling, which narrows the ground state's gap by 0.11 eV. Unless it is said below, a deep level stays put while those edges move, so its depth changes by that edge's shift.", "The defect's levels aren't settled, since at a charge of 0 a run didn't finish or didn't settle.", "The study goes on without counting those runs of the defect, so none of the numbers below is settled. That leaves no calculated state at a charge of 0, though one there may be stable. It may lie far lower, so any formation energy below may be far too high, and any charge beyond those that were calculated is a guess. As the Fermi level rises through the gap, the defect's charge goes from +2 to +1, then 0. (+2/+1) is shallow: no deeper state of its electron was found, and a hydrogen-like model with a calculated band mass of 0.28 free-electron masses binds it by roughly 0.025 eV. (+1/0) isn't settled: at a charge of 0, a state that holds its electron may be missing. It isn't known whether the defect can turn negative.", "At a charge of +2, its nearest Hf (at first 2.69 Å away) moves about 0.35 Å outwards, and its nearest Ba (at first 3.22 Å away) moves about 0.15 Å outwards.", "Formation energy, not settled: −1.00 eV with the Fermi level in mid-gap (−2.41 eV at the valence-band top and 0.37 eV or less at the conduction-band bottom), under the conditions of growth that favour the defect most, with a chemical potential, counted from the element at 0 K, of −2.29 eV for Se, in equilibrium with solid BaSe from the Materials Project, solid HfS from the Materials Project and solid Ba₄HfS₆ (structure by analogy). Under the conditions that favour it least, it costs 2.29 eV more. Where the energy is below zero, the defect would form until it had moved the Fermi level.", "The remaining notes are on the crystal's structure and ground state.", "At its size, the gap in r²SCAN+rVV10 is typically 20 to 40% too narrow, by our tests, and can be under half the real one."]}, "run_times": {"this_property": ["Our DFT code, r²SCAN single point, 2 runs (7 atoms): 9 s (75 k-points) and 11 s (243 k-points) on 4 vCPUs (AMD EPYC).", "Our DFT code, r²SCAN single point with band energies, 2 runs (7 atoms, 147 k-points): 10 s (bands at 7 k-points) and 16 s (bands at 65 k-points) on 4 vCPUs (AMD EPYC).", "Our DFT code, HSE06 single point with band energies (7 atoms, 72 k-points, bands at 1 k-point): 33 s on 16 vCPUs (AMD EPYC).", "Our DFT code, r²SCAN single point with band energies (7 atoms, 147 k-points, bands at 4 k-points): 15 s on 4 vCPUs (Intel Xeon).", "Our DFT code, r²SCAN DFPT Γ-point phonons, permittivity and Born charges with their ground state (7 atoms, 147 k-points, further k-points of its own for the field's response): 24 s on 16 vCPUs (AMD EPYC).", "pydefect, finite-size charge corrections, 6 runs: 2 to 4 s each on 4 vCPUs, summing to 15 s.", "Its runs, timed or not, include those on the perfect crystal, and any on an element, but not those behind its hull of competing phases."]}}